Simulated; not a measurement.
{"formula": "Mg2ZnTe3", "space_group": "Cc", "property": "Seebeck coefficient against doping and temperature", "of": {"carriers": "electrons"}, "method": {"name": "Boltzmann equation at a constant relaxation time, on HSE06's bands with spin–orbit coupling, as our own script fitted them to its levels and r²SCAN's", "program": "The DFT code and BoltzTraP2 26.3.1"}, "notes": ["BoltzTraP2 interpolated the bands from 189 k-points that symmetry leaves distinct, and misses further points near the edges by about 1 meV.", "Each mass is that of one parabolic band with as many electrons and the same conductivity or Seebeck coefficient.", "The values without an axis are for grains of all orientations side by side. In so low a symmetry the axes are the conductivity's principal ones, which are found anew at each doping and temperature.", "While one sign of carrier conducts, the coefficient depends on how the relaxation time changes with energy, and not on its length. The second set of values has scattering in proportion to the density of states, which in doped crystals missed measurements by more, nearly always falling short, and sometimes had the wrong sign.", "Doping only moves the Fermi level in the static crystal's bands, which is crude at 10²¹ per cm³. Phonon drag and polarons are left out, and whether the crystal can be so doped or so heated isn't calculated.", "The remaining notes are on the crystal's structure and ground state.", "The gap in r²SCAN+rVV10 is typically 20 to 30% too narrow, by our tests.", "With spin–orbit coupling a gap in r²SCAN+rVV10 is usually too narrow, so it needn't be nearer the real one than the gap without."], "caution": "Some of these results are doubtful; see the notes after them.", "values": {"net_doping_per_cm3": [1e+18, 1e+19, 1e+20, 1e+21], "seebeck_coefficient_microvolt_per_K": {"300 K": [-267, -102, -38, null], "600 K": [-359, -176, -91, null], "900 K": [-436, -251, -149, null]}, "seebeck_coefficient_with_scattering_by_density_of_states_microvolt_per_K": {"300 K": [-217, -68, 23, null], "600 K": [-302, -123, 12, null], "900 K": [-357, -168, -15, null]}, "seebeck_coefficient_by_axis_microvolt_per_K": {"best conducting": {"300 K": [-268, -102, -40, null], "600 K": [-359, -176, -98, null], "900 K": [-441, -257, -166, null]}, "second": {"300 K": [-266, -102, -38, null], "600 K": [-359, -176, -88, null], "900 K": [-434, -248, -139, null]}, "third": {"300 K": [-267, -102, -38, null], "600 K": [-358, -175, -86, null], "900 K": [-433, -247, -140, null]}}, "conductivity_over_relaxation_time_1e18_per_ohm_m_s": {"300 K": [0.16, 1.5, 11, null], "600 K": [0.15, 1.4, 11, null], "900 K": [0.13, 1.3, 9.3, null]}, "conductivity_over_relaxation_time_by_axis_1e18_per_ohm_m_s": {"best conducting": {"300 K": [0.17, 1.6, 12, null], "600 K": [0.16, 1.5, 11, null], "900 K": [0.14, 1.3, 10, null]}, "second": {"300 K": [0.16, 1.5, 11, null], "600 K": [0.15, 1.4, 11, null], "900 K": [0.13, 1.3, 9.1, null]}, "third": {"300 K": [0.15, 1.5, 11, null], "600 K": [0.14, 1.4, 10, null], "900 K": [0.13, 1.2, 8.7, null]}}, "fermi_level_above_the_conduction_band_bottom_eV": {"300 K": [-0.01, 0.09, 0.38, null], "600 K": [-0.08, 0.06, 0.34, null], "900 K": [-0.18, 0.01, 0.28, null]}, "conductivity_mass_in_electron_masses": {"300 K": [0.18, 0.18, 0.25, null], "600 K": [0.19, 0.2, 0.27, null], "900 K": [0.21, 0.22, 0.3, null]}, "seebeck_mass_in_electron_masses": {"300 K": [0.17, 0.17, 0.28, null], "600 K": [0.17, 0.18, 0.35, null], "900 K": [0.21, 0.23, 0.43, null]}, "highest_power_factor_over_relaxation_time_1e10_W_per_m_K2_s": {"300 K": 7.9, "600 K": 30, "900 K": 55}, "doping_at_that_power_factor_per_cm3": {"300 K": 3e+20, "600 K": 4e+20, "900 K": 6e+20}, "seebeck_coefficient_at_that_power_factor_microvolt_per_K": {"300 K": -56, "600 K": -100, "900 K": -124}, "with_a_coefficient_of_at_least_100_microvolt_per_K": {"highest_power_factor_over_relaxation_time_1e10_W_per_m_K2_s": {"300 K": 1.7}, "doping_at_that_power_factor_per_cm3": {"300 K": 6e+18}, "seebeck_coefficient_at_that_power_factor_microvolt_per_K": {"300 K": -135}}, "gap_of_these_bands_eV": 2.65}, "structure": {"cell": {"a": 7.737, "b": 13.444, "c": 7.714, "beta": 109.17}, "sites": [["Mg", "4a", 0, 0.0841, 0], ["Mg", "4a", 0.0006, 0.253, 0.5006], ["Zn", "4a", 0.0012, 0.4199, 0.0014], ["Te", "4a", 0.3633, 0.4159, 0.1189], ["Te", "4a", 0.3799, 0.2421, 0.6199], ["Te", "4a", 0.3824, 0.077, 0.1364]], "relaxed_in": "r²SCAN+rVV10", "starting_structure": "a calculated one from the Alexandria database"}, "ground_state": {"method": "r²SCAN+rVV10", "program": "dft", "energy_above_hull_meV_per_atom": 14, "magnetic_order": "none"}, "notes_on_the_results": {"notes": ["The bands are r²SCAN's, corrected by a fit to HSE06's own levels at 36 k-points. Near the edges the fit misses a point that is left out of it by about 6 meV, on average.", "The bands have a gap of 2.65 eV, against a gap of 2.40 eV in r²SCAN with spin–orbit coupling.", "Within 0.3 eV of their bottom, the conduction bands have minima at Γ (one valley).", "A null Seebeck coefficient at one doping is where the Fermi level would lie over 0.5 eV beyond the gap, which wasn't calculated.", "The highest power factor is sought among the dopings of 10¹⁷ to 10²¹ per cm³ that give the coefficient the carriers' own sign, and leave the Fermi level within 0.5 eV of the gap. At 300, 600 and 900 K it is still rising at one of those limits. At 300 K its coefficient is under 100 μV/K in size, so the carriers' own conduction of heat would leave a poor thermoelectric."], "on_the_method": {"known_error": "In our only tests with gaps over 1 eV in r²SCAN, on three oxides and TiCoSb, whose gaps reach 2.2 eV, it fell short of all 14 measured coefficients, typically by a third."}}, "run_times": {"this_property": ["r²SCAN single point, 2 runs (12 atoms): 28 s (3×3×3 k-mesh) and 40 s (5×5×5 k-mesh) on 4 vCPUs.", "r²SCAN single point with band energies, 2 runs (12 atoms, 3×3×3 k-mesh): 19 s (bands at 5 k-points) and 2.6 min (bands at 80 k-points) on 4 vCPUs.", "r²SCAN+SOC single point with band energies, 6 runs (12 atoms, 3×3×3 k-mesh): from 21 s (bands at 6 k-points) to 94 s (bands at 82 k-points) on 16 vCPUs (AMD EPYC), summing to 5.2 min.", "Gaussian-process model of a hybrid's correction to the bands, 3 runs: 1 to 2 s each on 4 vCPUs (AMD EPYC), summing to 5 s.", "HSE06+SOC single point with band energies, 3 runs (12 atoms, 12 k-points, light settings): from 2.6 min (bands at 9 k-points) to 3.6 min (bands at 12 k-points) on 32 vCPUs (AMD EPYC), summing to 9.3 min.", "BoltzTraP2, band interpolation and Boltzmann transport (12 atoms, 20 bands, 189 irreducible k-points): 4 s on 4 vCPUs (AMD EPYC).", "BoltzTraP2, band interpolation and search for valleys (12 atoms, 20 bands, 189 irreducible k-points): 2 s on 4 vCPUs (AMD EPYC).", "Together these used 6.6 vCPU-hours."]}}